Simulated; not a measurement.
{"formula": "Zr2Zn7", "space_group": "R-3m", "property": "electric field gradients and quadrupole couplings", "method": {"name": "r²SCAN", "program": "dft", "known_error": "In our tests on 74 crystals, none a known magnet or with a U, 83 quadrupole couplings lay typically 10% from the measured ones, but small ones can be far off, and in four salts with nearly degenerate d orbitals Fe's Mössbauer splittings were mostly 1.6 to 3 times too large."}, "notes": ["The gradients are for atoms at rest. Vzz is the tensor's principal value of largest size. A coupling is the size of eQVzz/h, for the isotope's tabulated quadrupole moment Q (Stone, IAEA, INDC(NDS)-0833, 2021). A site's number counts its element's sites in the structure's order.", "The gradients are those of the magnetic state, whose order, uneven filling of the orbitals or slight distortion can give a site a gradient or an asymmetry that the structure's symmetry forbids. Where it makes a site's atoms differ, the largest is given. An NQR line leaves out the hyperfine field of that order, which would split it.", "The remaining notes are on the crystal's structure and ground state.", "r²SCAN can give a metal moments that are too large, or that the real one lacks, and can choose the wrong order."], "caution": "Some of these results are doubtful; see the notes after them.", "structure": {"cell": {"a": 5.171, "c": 36.687}, "sites": [["Zr", "6c", 0, 0, 0.3498], ["Zr", "6c", 0, 0, 0.4479], ["Zn", "3a", 0, 0, 0], ["Zn", "6c", 0, 0, 0.1106], ["Zn", "6c", 0, 0, 0.2216], ["Zn", "9d", 0.5, 0, 0.5], ["Zn", "18h", 0.1637, 0.8363, 0.7222]], "relaxed_in": "r²SCAN", "starting_structure": "a calculated one from the Alexandria database"}, "values": {"sites": {"Zr1": {"Vzz_1e21_V_per_m2": 1.64, "asymmetry": 0.0, "isotope": "91Zr", "quadrupole_coupling_size_MHz": 6.97, "highest_NQR_line_MHz": 2.09}, "Zr2": {"Vzz_1e21_V_per_m2": null}, "Zn1": {"Vzz_1e21_V_per_m2": 3.34, "asymmetry": 0.0, "Vzz_axis": "along c", "isotope": "67Zn", "quadrupole_coupling_size_MHz": 9.84, "highest_NQR_line_MHz": 2.95}, "Zn2": {"Vzz_1e21_V_per_m2": -1.84, "asymmetry": 0.0, "Vzz_axis": "along c", "isotope": "67Zn", "quadrupole_coupling_size_MHz": 5.44, "highest_NQR_line_MHz": 1.63}, "Zn3": {"Vzz_1e21_V_per_m2": -1.69, "asymmetry": 0.0, "Vzz_axis": "along c", "isotope": "67Zn", "quadrupole_coupling_size_MHz": 4.99, "highest_NQR_line_MHz": 1.5}, "Zn4": {"Vzz_1e21_V_per_m2": -1.52, "asymmetry": 0.49, "Vzz_axis": "at right angles to c", "isotope": "67Zn", "quadrupole_coupling_size_MHz": 4.48, "highest_NQR_line_MHz": 1.29}, "Zn5": {"Vzz_1e21_V_per_m2": 1.83, "asymmetry": 0.43, "Vzz_axis": "at 37° to its shortest bond (to Zn)", "isotope": "67Zn", "quadrupole_coupling_size_MHz": 5.39, "highest_NQR_line_MHz": 1.56}}}, "ground_state": {"method": "r²SCAN", "program": "dft", "energy_above_hull_meV_per_atom": 35, "magnetic_order": "antiferromagnetic", "kind_of_order_is_decided_in_this_method": false}, "notes_on_the_results": {"notes": ["In 10²¹ V/m², Vzz comes out as −0.17 (asymmetry 0.00) at Zr2. That isn't given as a value, since it changes much with the k-points.", "At Zr1, a coarser mesh of k-points may change the gradient by up to a quarter, or by 0.04 × 10²¹ V/m² where it is small.", "The remaining notes are on the crystal's structure and ground state.", "The magnetic order is undecided, since the lowest states are too close to rank with confidence."]}, "run_times": {"this_property": ["r²SCAN single point with electric field gradients, 2 runs (36 atoms, spin-polarised): 79 s (121 k-points) and 97 s (200 k-points) on 16 vCPUs (AMD EPYC)."]}}